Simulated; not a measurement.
{"formula": "GeO2", "space_group": "P4_2/mnm", "property": "a dopant's or impurity's charge states, levels and formation energy", "of": {"defect": "B on O's site"}, "series": ["Guests on O's site in GeO2 (P4_2/mnm)", "B on O's site in different crystals"], "results": {"r²SCAN": {"method": {"name": "r²SCAN supercell at one k-point, searched from several starting structures in PBEsol, corrected for its size, and set against HSE06's band edges, with the energies of the states that are stable or nearly so from a larger supercell of 234 atoms", "program": "VASP 6.6.1 for the supercells and the alignment of the band edges, and our DFT code for the host's permittivities, gap in HSE06 and competing phases, with our own scripts for the search, the relaxations and the size correction", "known_error": "As it's run here, against 16 measured levels of s and p elements on a site (12 in Si or Ge), this method was 0.09 eV off on average, or 7% of the gap (34% at worst), where guessing mid-gap is 31% off. That passed our mark. It gave no value for 2 more. The tests of the method as it's run here weren't blind: the calculation, and our rules for which values count, were refined after results on those cases had been seen, though nothing was fitted to them. Formation energies were checked only for 8 interstitial 3d metals in Si, and were 0.43 eV (16%) from measured ones on average, and mostly too low.", "formation_energies": "They are VASP's, all lowered by 0.36 eV, which is our DFT code's difference from it on single points at a charge of +3, each with its own elements. That is because VASP's PAW files here are lighter. At a charge of +5 the shifted energy still lies about 0.30 eV above our DFT code's. The codes' difference can change with the guest's valence and bonds, so at another charge most of that shift may not apply."}, "values": {"host_band_gap_in_HSE06_eV": 3.76, "stable_charges": [5, 3, 1, -1], "transition_levels": [{"charges": "+5/+3", "above_valence_band_eV": 1.65, "below_conduction_band_eV": 2.1}, {"charges": "+3/+1", "above_valence_band_eV": 3.0, "below_conduction_band_eV": 0.75}, {"charges": "+1/-1", "above_valence_band_eV": 3.2, "below_conduction_band_eV": 0.55}], "formation_energy_with_fermi_level_at_valence_band_top_eV": {"+5": -6.03, "+4": -4.24, "+3": -2.72, "+2": 0.42, "+1": 3.29, "-1": 9.7}, "formation_energy_with_fermi_level_in_mid_gap_eV": 2.91, "growth_for_these_energies": {"favours_the_defect": "most", "chemical_potentials_from_elements_at_0_K_eV": {"B": -2.26, "O": -2.73}, "in_equilibrium_with": ["elemental Ge", "solid B₂O₃ from the Materials Project"]}, "capture_of_a_carrier": {"charge_before": 5, "captures": "electron", "zero_phonon_line_eV": 1.97, "relaxation_energy_eV": 1.01, "mean_phonon_energy_meV": 47, "huang_rhys_factor": 21.3, "classical_barrier_to_nonradiative_capture_eV": 0.23, "emission_peak_if_radiative_eV": 0.96, "emission_width_at_300_K_eV": 0.6}}, "bader_charges": {"method": "Bader's partition of r²SCAN's density in our DFT code, on VASP's structures and spins, in units of e. They are usually much smaller than formal charges.", "by_the_cell's_charge": {"+5": {"guest": 2.43, "atom_that_it_replaces": -1.3, "nearest_neighbours": [{"element": "O", "count": 4, "mean_charge": -1.42, "in_the_perfect_crystal": -1.3}]}, "+3": {"guest": 2.42, "atom_that_it_replaces": -1.3, "nearest_neighbours": [{"element": "O", "count": 4, "mean_charge": -1.43, "in_the_perfect_crystal": -1.3}]}, "+1": {"guest": 1.85, "atom_that_it_replaces": -1.3, "nearest_neighbours": [{"element": "O", "count": 3, "mean_charge": -1.43, "in_the_perfect_crystal": -1.3}]}, "−1": {"guest": -0.38, "atom_that_it_replaces": -1.3, "nearest_neighbours": [{"element": "Ge", "count": 3, "mean_charge": 2.13, "in_the_perfect_crystal": 2.61}]}}}, "second_code": {"method": "Our DFT code repeated the stable states in r²SCAN as single points on VASP's structures and spins, with its own PAW files and its own energies of the elements. It then searched each for a lower electronic state, with the spin free and the atoms held. The structures, the band edges, any change in a larger supercell and any hydrogen-like estimate are taken from the first calculation, so those aren't checked.", "levels_above_valence_band": {"(+5/+3)": {"VASP_eV": 1.65, "dft_eV": 1.8, "difference_as_percent_of_the_gap": 4.0}, "(+3/+1)": {"VASP_eV": 3.0, "dft_eV": 3.01, "difference_as_percent_of_the_gap": 0.1}, "(+1/−1)": {"VASP_eV": 3.2, "dft_eV": 3.25, "difference_as_percent_of_the_gap": 1.4}}, "formation_energy_from_the_elements_in_mid_gap": {"VASP_eV": 3.74, "dft_eV": 3.38, "difference_as_percent": -9.6}, "search_by_charge": {"+5": "It found no state more than 0.05 eV lower.", "+3": "It found no state more than 0.05 eV lower.", "+1": "It found no state more than 0.05 eV lower.", "−1": "It found no state more than 0.05 eV lower."}}, "g0w0": {"method": "Our DFT code ran G₀W₀ from r²SCAN, without spin–orbit coupling, on the host's own cell, with a k-mesh of 5×3×3, and on the defect's closed shells, with the supercell's 96 sites and one k-point. A closed shell's quasiparticle gives the level with the atoms held, and our own code corrects that for the cell's size, taking its charge as a point. VASP's energy of the relaxation that follows is added where an electron leaves, and subtracted where one arrives. A level that takes several electrons at once is the mean of its steps. These levels weren't converged in the cell's size or checked against measurements, and a d or f level can depend strongly on the functional from which G₀W₀ starts.", "host's_gap_eV": 4.47, "levels": {"(+5/+3)": {"r²SCAN's_level_as_percent_of_HSE06's_gap": 44, "G₀W₀'s_level_above_its_valence_band_eV": 1.92, "as_percent_of_its_gap": 43, "steps": [{"from_charge": 5, "to_charge": 4, "G₀W₀'s_level_with_the_atoms_held_eV": 3.21, "r²SCAN's_relaxation_energy_eV": 1.01}, {"from_charge": 3, "to_charge": 4, "G₀W₀'s_level_with_the_atoms_held_eV": 0.47, "r²SCAN's_relaxation_energy_eV": 1.18, "change_in_a_larger_supercell_eV": -0.01}]}, "(+3/+1)": {"r²SCAN's_level_as_percent_of_HSE06's_gap": 80, "G₀W₀'s_level_above_its_valence_band_eV": 3.32, "as_percent_of_its_gap": 74, "steps": [{"from_charge": 3, "to_charge": 2, "G₀W₀'s_level_with_the_atoms_held_eV": 4.33, "r²SCAN's_relaxation_energy_eV": 0.64, "change_in_a_larger_supercell_eV": -0.09}, {"from_charge": 1, "to_charge": 2, "G₀W₀'s_level_with_the_atoms_held_eV": 1.85, "r²SCAN's_relaxation_energy_eV": 1.22, "change_in_a_larger_supercell_eV": -0.02}]}}}}, "HSE06": {"method": {"name": "HSE06 supercell at one k-point, with the atoms relaxed from where r²SCAN left them after a search in PBEsol, and corrected for its size, with r²SCAN's changes of energy in a larger supercell of 234 atoms", "program": "Our DFT code, after the semilocal runs in VASP 6.6.1, with our own scripts for the search, the relaxations and the size correction", "known_error": "As it's run here, against 18 measured levels of s and p elements on a site (13 in Si or Ge), this method was 0.08 eV off on average, or 9% of the gap (36% at worst), and mostly too high, where guessing mid-gap is 32% off. That passed our mark. The tests of the method as it's run here weren't blind: the calculation, and our rules for which values count, were refined after results on those cases had been seen, though nothing was fitted to them."}, "values": {"host_band_gap_eV": 3.78, "stable_charges": [5, 3, 1, -1], "transition_levels": [{"charges": "+5/+3", "above_valence_band_eV": 1.9, "below_conduction_band_eV": 1.88}, {"charges": "+3/+1", "above_valence_band_eV": 3.01, "below_conduction_band_eV": 0.77}, {"charges": "+1/-1", "above_valence_band_eV": 3.37, "below_conduction_band_eV": 0.41}]}}, "DD-RSH-CAM": {"method": {"name": "DD-RSH-CAM supercell at one k-point, with the atoms relaxed from where r²SCAN left them after a search in PBEsol, and corrected for its size, with r²SCAN's changes of energy in a larger supercell of 234 atoms", "program": "Our DFT code, after the semilocal runs in VASP 6.6.1, with our own scripts for the search, the relaxations and the size correction", "known_error": "As it's run here, against 16 measured levels of s and p elements on a site (13 in Si or Ge), this method was 0.10 eV off on average, or 10% of the gap (42% at worst), and mostly too high, where guessing mid-gap is 31% off. That passed our mark. It gave no value for 2 more. The tests of the method as it's run here weren't blind: the calculation, and our rules for which values count, were refined after results on those cases had been seen, though nothing was fitted to them."}, "values": {"host_band_gap_eV": 5.19, "stable_charges": [5, 3, 1, -1], "further_charges_may_be_stable": true, "transition_levels": [{"charges": "+5/+3", "above_valence_band_eV": 3.07, "below_conduction_band_eV": 2.13}, {"charges": "+3/+1", "above_valence_band_eV": 4.03, "below_conduction_band_eV": 1.17}, {"charges": "+1/-1", "above_valence_band_eV": 4.43, "below_conduction_band_eV": 0.76}]}}}, "agreement": "The functionals r²SCAN, HSE06 and DD-RSH-CAM agree that this defect can turn positive (a donor level) or negative (an acceptor level), and that it is stable at a charge of +5, +3, +1 and −1. A level counts here however deep it is, and needn't dope the crystal. Further charges may be stable in DD-RSH-CAM. Of the levels that can be compared, (+5/+3) differs most: r²SCAN, HSE06 and DD-RSH-CAM put it 44%, 50% and 59% of the way up their gaps, and differ by 15% of the gap. These results aren't independent: the hybrids start from r²SCAN's structures and spins, or from each other's, and try no other charge, and r²SCAN takes HSE06's band edges.", "formation_energy_from_the_elements_in_mid_gap": {"about": "The guest comes from its element at 0 K, and any atom that it replaces returns to its own, so no compound limits their chemical potentials. The Fermi level is in the middle of HSE06's gap, and each method has its own lowest charge there. The elements have r²SCAN's structures and magnetic orders in each method, but for weak moments and moves worth under 0.05 eV, and any change that r²SCAN found in a larger supercell is added in each. Unless it's noted otherwise, the r²SCAN and rev-vdW-DF2 values are VASP's, shifted by our DFT code's difference from it on single points in r²SCAN. The HSE06 value comes from the same code and supercells as its levels, with no dispersion forces. The rev-vdW-DF2 value comes from single points in VASP on r²SCAN's structures and spins, at each charge within 0.5 eV of the lowest in r²SCAN. HSE06's and rev-vdW-DF2's formation energies haven't been checked against measurements. The charge in mid-gap is +3 in r²SCAN, +5 in HSE06, +3 in rev-vdW-DF2. The shift of VASP's values is 0.36 eV downwards.", "r²SCAN": {"program": "VASP, shifted towards our DFT code", "charge": 3, "energy_eV": 3.38}, "HSE06": {"program": "our DFT code", "charge": 5, "energy_eV": 3.03, "by_charge_with_fermi_level_at_valence_band_top_eV": {"+5": -6.41, "+3": -2.62, "+1": 3.39, "−1": 10.13}}, "rev-vdW-DF2": {"program": "VASP, shifted towards our DFT code", "charge": 3, "energy_eV": 2.74}, "agreement": {"on_the_sign": "they agree", "spread_eV": 0.64, "spread_as_percent_of_the_mean_size": 21}}, "explaining_quantities": {"about": "These are for the first supercell, and the charges that came out stable, except those whose energy is only an estimate. Each functional relaxes from the last one's structure, and stops once it's predicted to gain under 8 meV more (16 in r²SCAN, after its first step), so distances may be a few hundredths of an Å off its own minimum, or still the last one's. One k-point can split bonds that should be equal, by as much as 6% for a soft centre in a narrow gap, and so a splitting of that size doesn't show a real distortion. A guest's move off its site may be false too. Orbitals are Kohn–Sham ones at the supercell's one k-point, which misses the band edges, and count from that functional's own valence-band top with no correction for the cell's charge, so they aren't transition levels. The nearest atoms needn't all be bonded.", "host_band_edges_on_r²SCAN's_structure_with_the_mean_potentials_aligned": {"r²SCAN": {"valence_band_top_eV": 0.0, "conduction_band_bottom_eV": 2.48}, "HSE06": {"valence_band_top_eV": -0.94, "conduction_band_bottom_eV": 2.82}}, "host_static_permittivity_in_r²SCAN_principal_values": [10.5, 14.3, 14.3], "r²SCAN": {"moments_and_shares": "within VASP's atomic spheres", "nearest_atoms_of_the_replaced_atom_Å": {"Ge": [1.88, 1.88, 1.9]}, "by_charge": {"+5": {"nearest_atoms_Å": {"O": [1.47, 1.48, 1.49, 1.49]}, "guest_off_its_site_Å": 1.73, "largest_move_of_a_host_atom_Å": 2.29, "the_cell's_moment_μB": 0, "highest_filled_orbital": {"eV": -0.31, "percent_on_the_guest": 0}, "lowest_empty_orbital": {"eV": 2.61, "percent_on_the_guest": 0}}, "+3": {"nearest_atoms_Å": {"O": [1.47, 1.48, 1.49, 1.49]}, "guest_off_its_site_Å": 1.75, "largest_move_of_a_host_atom_Å": 2.56, "the_cell's_moment_μB": 0, "highest_filled_orbital": {"eV": 0.76, "percent_on_the_guest": 0}, "lowest_empty_orbital": {"eV": 3.21, "percent_on_the_guest": 0}}, "+1": {"nearest_atoms_Å": {"O": [1.46, 1.47, 1.5]}, "guest_off_its_site_Å": 2.0, "largest_move_of_a_host_atom_Å": 0.52, "the_cell's_moment_μB": 0, "highest_filled_orbital": {"eV": 1.65, "percent_on_the_guest": 7}, "lowest_empty_orbital": {"eV": 3.5, "percent_on_the_guest": 0}}, "-1": {"no_atom_moved_in_this_functional": true, "nearest_atoms_Å": {"Ge": [1.92, 1.94, 1.94]}, "guest_off_its_site_Å": 0.06, "largest_move_of_a_host_atom_Å": 0.13, "the_cell's_moment_μB": 0, "highest_filled_orbital": {"eV": 1.04, "percent_on_the_guest": 25}, "lowest_empty_orbital": {"eV": 3.72, "percent_on_the_guest": 2}}}}, "HSE06": {"moments_and_shares": "Hirshfeld's and Voronoi's, in our DFT code", "nearest_atoms_of_the_replaced_atom_Å": {"Ge": [1.88, 1.88, 1.91]}, "by_charge": {"+5": {"nearest_atoms_Å": {"O": [1.46, 1.48, 1.48, 1.49]}, "guest_off_its_site_Å": 1.74, "largest_move_of_a_host_atom_Å": 2.24, "the_cell's_moment_μB": 0, "highest_filled_orbital": {"eV": -0.3, "percent_on_the_guest": 0}, "lowest_empty_orbital": {"eV": 4.08, "percent_on_the_guest": 0}}, "+3": {"nearest_atoms_Å": {"O": [1.47, 1.48, 1.48, 1.49]}, "guest_off_its_site_Å": 1.75, "largest_move_of_a_host_atom_Å": 2.57, "the_cell's_moment_μB": 0, "highest_filled_orbital": {"eV": 1.34, "percent_on_the_guest": 0}, "lowest_empty_orbital": {"eV": 4.52, "percent_on_the_guest": 0}}, "+1": {"nearest_atoms_Å": {"O": [1.46, 1.47, 1.5]}, "guest_off_its_site_Å": 1.95, "largest_move_of_a_host_atom_Å": 0.55, "the_cell's_moment_μB": 0, "highest_filled_orbital": {"eV": 2.29, "percent_on_the_guest": 8}, "lowest_empty_orbital": {"eV": 4.98, "percent_on_the_guest": 0}}, "-1": {"nearest_atoms_Å": {"Ge": [1.94, 1.95, 1.95]}, "guest_off_its_site_Å": 0.06, "largest_move_of_a_host_atom_Å": 0.14, "the_cell's_moment_μB": 0, "highest_filled_orbital": {"eV": 1.32, "percent_on_the_guest": 34}, "lowest_empty_orbital": {"eV": 5.03, "percent_on_the_guest": 48}}}}, "DD-RSH-CAM": {"moments_and_shares": "Hirshfeld's and Voronoi's, in our DFT code", "nearest_atoms_of_the_replaced_atom_Å": {"Ge": [1.87, 1.87, 1.92]}, "by_charge": {"+5": {"nearest_atoms_Å": {"O": [1.45, 1.47, 1.47, 1.48]}, "guest_off_its_site_Å": 1.74, "largest_move_of_a_host_atom_Å": 2.11, "the_cell's_moment_μB": 0, "highest_filled_orbital": {"eV": -0.29, "percent_on_the_guest": 0}, "lowest_empty_orbital": {"eV": 5.66, "percent_on_the_guest": 0}}, "+3": {"nearest_atoms_Å": {"O": [1.46, 1.47, 1.48, 1.49]}, "guest_off_its_site_Å": 1.75, "largest_move_of_a_host_atom_Å": 2.58, "the_cell's_moment_μB": 0, "highest_filled_orbital": {"eV": 1.93, "percent_on_the_guest": 0}, "lowest_empty_orbital": {"eV": 6.04, "percent_on_the_guest": 0}}, "+1": {"nearest_atoms_Å": {"O": [1.46, 1.47, 1.5]}, "guest_off_its_site_Å": 1.95, "largest_move_of_a_host_atom_Å": 0.56, "the_cell's_moment_μB": 0, "highest_filled_orbital": {"eV": 2.92, "percent_on_the_guest": 7}, "lowest_empty_orbital": {"eV": 6.54, "percent_on_the_guest": 1}}, "-1": {"nearest_atoms_Å": {"Ge": [1.95, 1.96, 1.96]}, "guest_off_its_site_Å": 0.06, "largest_move_of_a_host_atom_Å": 0.15, "the_cell's_moment_μB": 0, "highest_filled_orbital": {"eV": 1.79, "percent_on_the_guest": 36}, "lowest_empty_orbital": {"eV": 6.57, "percent_on_the_guest": 43}}}}}, "structure": {"host": {"relaxed_in": "r²SCAN", "relaxed_by": "our DFT code", "cell": {"a": 4.412, "c": 2.87}, "sites": [["Ge", "2a", 0, 0, 0], ["O", "4f", 0.3061, 0.3061, 0]], "starting_structure": "a measured one from the Crystallography Open Database"}, "defect_in_r²SCAN": {"supercell_vectors_Å": [[0.0, 8.823, -5.74], [8.823, 0.0, -5.74], [-8.823, 0.0, -5.74]], "the_16_nearest_atoms_from_the_guest_by_charge_Å": {"+5": [["O", -0.77, 0.98, 0.78], ["O", -1.08, -0.7, -0.73], ["O", 1.1, 0.76, -0.65], ["O", 0.74, -1.1, 0.68], ["Ge", 0.05, -2.37, -0.85], ["Ge", 2.46, 0.07, 0.75], ["Ge", -2.5, 0.19, 0.61], ["Ge", 0.1, 2.47, -0.89], ["O", 1.46, 0.91, 2.1], ["O", 0.93, -1.37, -2.2], ["O", -0.79, 1.45, -2.2], ["Ge", -2.12, 0.09, -2.27], ["Ge", 0.11, 2.25, 2.15], ["O", -0.81, -2.95, 0.69], ["Ge", 0.19, -2.35, 2.13], ["Ge", 2.28, -0.04, -2.24]], "+3": [["O", -1.05, -0.74, -0.71], ["O", -0.69, 1.13, 0.67], ["O", 1.13, 0.71, -0.67], ["O", 0.72, -1.1, 0.72], ["Ge", -0.01, 2.4, -0.8], ["Ge", 0.0, -2.4, -0.81], ["Ge", 2.42, 0.01, 0.79], ["Ge", -2.38, -0.07, 0.94], ["O", -0.88, 1.42, -2.15], ["O", 1.44, 0.89, 2.15], ["O", 0.9, -1.43, -2.17], ["Ge", -2.22, 0.06, -2.15], ["Ge", 0.07, 2.22, 2.17], ["Ge", 2.21, -0.06, -2.19], ["Ge", 0.04, -2.3, 2.17], ["O", -3.01, 0.8, -0.63]], "+1": [["O", -0.09, 1.44, 0.2], ["O", 0.35, -0.58, -1.3], ["O", -1.18, -0.85, 0.37], ["Ge", 1.89, 0.14, 0.48], ["Ge", -0.71, -2.14, -1.18], ["O", -2.1, 1.06, -1.14], ["O", 2.37, 1.0, -1.1], ["Ge", -0.61, -2.05, 1.86], ["O", 0.2, -2.81, 0.32], ["Ge", -0.79, 2.47, -1.18], ["O", -2.12, 1.09, 1.77], ["Ge", 1.48, 0.21, -2.57], ["Ge", -2.99, 0.27, 0.33], ["O", 0.15, 1.59, -2.56], ["Ge", -0.77, 2.41, 1.77], ["O", 2.94, -1.28, 0.35]], "-1": [["Ge", -1.36, -1.36, 0.0], ["Ge", 0.91, 0.93, 1.44], ["Ge", 0.92, 0.92, -1.44], ["O", 1.84, 1.85, 0.0], ["O", 2.29, -0.45, 1.44], ["O", 2.3, -0.45, -1.44], ["O", -0.46, 2.3, -1.44], ["O", -0.51, -2.25, -1.5], ["O", -2.26, -0.49, -1.49], ["O", -2.26, -0.5, 1.49], ["O", -0.51, -2.25, 1.5], ["O", -0.46, 2.3, 1.44], ["O", 0.03, 0.04, -2.94], ["O", 0.03, 0.04, 2.94], ["O", 1.72, -2.61, 0.0], ["O", -2.63, 1.73, 0.0]]}}}, "notes": {"on all the methods": ["Charges from +5 to −3 were calculated, in a supercell of 96 atoms whose images lie 10.5 Å apart. There, at one mean-value k-point, away from Γ, VASP relaxed 128 defect structures with PBEsol, and then, with r²SCAN, the best at each charge that the defect held. A relaxation stops, often at its first step in the second functional, once it is predicted to gain under 4 meV more in the first or 8 meV in the second (16 after its first step), and that gain is counted. One that runs out of steps may have up to 50 meV left. The size correction (after Kumagai and Oba) uses a static permittivity of 10.5 to 14.3 by axis. Of the structures in PBEsol, 64 began from random distortions, at charges of +5, +4, +3, +2, +1 and −1, and two of these came to no usable end. Where PBEsol left other forms near the best there, the lowest few were relaxed in r²SCAN too. Last, nine in PBEsol began from the best structure of a nearby charge, which led to a lower state at a charge of +3. That stage, with its finds carried to nearby charges, lowered the first supercell's own state by 0.65 eV at +3, 0.76 eV at +2, 0.67 eV at +1 and 0.46 eV at 0.", "Only the nearest neighbours are listed, so longer bonds may be left out.", "Every value leaves out spin–orbit coupling, which in r²SCAN hardly changes the host's gap.", "The host was relaxed with its symmetry kept. On a coarser k-mesh that both codes took, VASP's gap with the supercell's PAW files differs from our DFT code's in HSE06 by −0.042 eV (−1.1%), and in DD-RSH-CAM by −0.134 eV (−2.6%). The conduction-band bottom is set by our DFT code's gap, so depths below it from VASP's cells would change by as much against VASP's own.", "DD-RSH-CAM's share of exact exchange comes from the electronic permittivity in r²SCAN, and wasn't made self-consistent. Fitted to the screening in the random-phase approximation on r²SCAN's bands, its inverse range is 1.53 Å⁻¹.", "The search can still miss a lower structure. In 91 settled defects of a random sample, twelve further random starting structures at each charge that they held lowered the least energy at some Fermi level by over 0.1 eV in 11, in r²SCAN's first supercell. The median of those falls was 0.4 eV (17% of the gap), and the largest 1.9 eV. Counting unstable charges too, 27 of 424 states fell by over 0.1 eV. This record's values include no such further random structures.", "At a charge of 0, the search's last stage replaced its earlier state, for a gain of under 0.5 eV. That earlier state could still be the lower in a larger supercell or a hybrid.", "To scale any error here, 0.1 eV is 2.7% of this crystal's gap in HSE06. The tests and other runs of ours that the methods' notes cite mostly used earlier builds of the programs."], "on r²SCAN": ["Aligned by the mean electrostatic potential, HSE06's valence-band top lies 0.94 eV below r²SCAN's, and its conduction-band bottom 0.34 eV above r²SCAN's, whose gap is 2.48 eV with the supercell's settings. Unless it is said below, a deep level stays put while those edges move, so its depth changes by that edge's shift.", "With r²SCAN, VASP also relaxed the states that are stable or nearly so in a larger supercell, of 234 atoms whose images lie 13.5 Å apart, and corrected them likewise. That changed their energies by +0.05 eV at +5, +0.05 eV at +4, +0.04 eV at +3, −0.05 eV at +2, −0.07 eV at +1, −0.13 eV at 0 and −0.07 eV at −1. The results include those changes, while the structures and the relaxation that follows a capture are the first cell's. Any other charge takes the change of the nearest one that was repeated. Counting from the valence-band top, the first cell alone gave (+5/+3) at 1.66 eV; (+3/+1) at 3.06 eV; (+1/−1) at 3.20 eV.", "The level (+5/+3) takes more than one electron at once (negative U), and there the charge +4 lies 0.14 eV higher. The level (+3/+1) takes more than one electron at once (negative U), and there the charge +2 lies 0.13 eV higher. The level (+1/−1) takes more than one electron at once (negative U), and there the charge 0 lies 0.48 eV higher with its electron self-trapped (and its self-interaction taken out).", "At a charge of −1, it has 3 Ge at 1.93 Å, where O had 3 Ge at 1.88 to 1.91 Å. At a charge of +1, it has 3 O at 1.46 to 1.50 Å and 1 Ge at 1.95 Å, where O had 3 Ge at 1.88 to 1.91 Å (of which 2 Ge are now 2.83 to 3.41 Å away), and lies 2.0 Å off the site. At a charge of +3, it has 4 O at 1.48 Å, where O had 3 Ge at 1.88 to 1.91 Å (of which 3 Ge are now 2.53 to 3.11 Å away), and lies 1.7 Å off the site, and one O atom has moved 2.6 Å towards the defect's site. At a charge of +5, it has 4 O at 1.47 to 1.49 Å, where O had 3 Ge at 1.88 to 1.91 Å (of which 3 Ge are now 2.58 to 3.11 Å away), and lies 1.7 Å off the site, and one O atom has moved 2.3 Å towards the defect's site.", "At a charge of +5 the defect can capture an electron from the conduction-band bottom, which frees 1.97 eV. The atoms then move, by 2.6 amu^½ Å in mass-weighted distance, and give 1.01 eV to phonons, so the emission peaks at 0.96 eV. Of that relaxation, 0.27 eV is the correction for the cell's size, mostly for the ions' polarisation beyond it. The motion and its forces are only those within the cell. By the forces that set off that motion, the phonons' mean energy is 47 meV, and so the Huang–Rhys factor is 21. That makes the band 0.51 eV wide at half its height in the cold, and 0.60 eV at 300 K. The two states' parabolas cross 0.23 eV up, which is the classical barrier to capture without light. Any error in HSE06's gap passes into these energies. This capture is at the level (+5/+4), 1.79 eV above the valence-band top and 1.97 eV below the conduction-band bottom. That isn't among the levels above, since the state at a charge of +4 misses being stable by 0.14 eV where it comes nearest. In that state, with one unpaired electron and 44% of the atoms' spin on two Ge and one O, it has 4 O at 1.48 Å, where O had 3 Ge at 1.88 to 1.91 Å (of which 3 Ge are now 2.55 to 3.11 Å away), and lies 1.7 Å off the site, and one O atom has moved 2.5 Å towards the defect's site. Stiff modes rule the phonons' mean energy, so the Huang–Rhys factor is a lower bound. In our tests of an earlier version of this method in GaN, emission peaks were 0.15 to 0.9 eV too low, or 4 to 26% of its gap.", "At a charge of +5 the correction for the cell's size is 3.4 eV. It takes the charge as a point, and hasn't been tested here at so high a charge, so what rests on that state is less sure than usual.", "With the Fermi level at the valence-band top, the formation energy is 6.97 eV at a charge of 0 and 14.52 eV at −2. By these runs those charges are never stable, and in a larger cell the defect may not keep −2.", "O₂ is taken as no richer than at 1000 K and 1 bar, and all else is at 0 K. With the Fermi level less than 1.21 eV above the valence-band top its energy is below zero, so it would form until it had pushed the Fermi level back.", "The size correction reaches 3.4 eV in the first supercell, so the energy at a charge of +5 and +4 is less sure. HSE06 often makes so wide a gap too narrow, by a few tenths of an eV or, in the widest, by over 2 eV, so levels may lie further from one edge or both than is given, and one just inside the true gap may be missed. The edges' error also passes into the formation energies of charged states, and of those with a shallow or localised carrier.", "The chemical potentials rest on energies at 0 K in r²SCAN, by our DFT code, of the elements, the host and any competing phases, each relaxed within its symmetry and searched for lower magnetic states in small cells. Those phases were picked from lists of known and predicted crystals by earlier calculations and learned potentials' estimates, so one may have been missed. Unmeasured cells that seem to be only the host with a little of the guest weren't counted.", "Between the charges +5 and +3 this B's Bader charge changes by only 0.01 e, so the carriers that make that difference probably lie mostly on the host's atoms.", "At a charge of +1 it has moved so far that it is really an interstitial beside a vacancy."], "on HSE06": ["Our DFT code then relaxed the perfect cell and nine of the defect's structures in HSE06, on the same lattice. The perfect cell's atoms moved by up to 0.01 Å, which gained 0.04 eV, and the defect's structures were given the same moves beforehand. The valence-band top and the gap of 3.78 eV are HSE06's by our DFT code for the crystal's own cell, whose atoms were relaxed likewise, but on a k-mesh and with its symmetry kept. That widened the gap by 0.02 eV.", "At each structure's end our DFT code searched for a lower electronic state, with the net spin free. The atoms were held in that search, so it can miss a state that is lower only once they have moved. For the states that count it found none more than 0.03 eV lower.", "With r²SCAN, VASP also relaxed the states that are stable or nearly so in a larger supercell, of 234 atoms whose images lie 13.5 Å apart, and corrected them likewise. That changed their energies by +0.05 eV at +5, +0.05 eV at +4, +0.04 eV at +3, −0.05 eV at +2, −0.07 eV at +1, −0.13 eV at 0 and −0.07 eV at −1. HSE06 wasn't run in that cell, and its energies at those charges are given the same changes. Any other charge takes the change of the nearest one that was repeated.", "As the Fermi level rises through the gap, the defect's charge goes from +5 to +3, then +1, then −1. (+5/+3) lies 1.90 eV above the valence-band top and 1.88 eV below the conduction-band bottom. It takes more than one electron at once (negative U), and there the charge +4 lies 0.24 eV higher. (+3/+1) lies 3.01 eV above the valence-band top and 0.77 eV below the conduction-band bottom. It takes more than one electron at once (negative U), and there the charge +2 lies 0.12 eV higher. (+1/−1) lies 3.37 eV above the valence-band top and 0.41 eV below the conduction-band bottom. It takes more than one electron at once (negative U), and there the charge 0 lies 0.39 eV higher by a hydrogen-like estimate.", "Counting from the valence-band top, the study from r²SCAN's energies, in HSE06's gap of 3.76 eV on r²SCAN's structure, has (+5/+3) at 1.65 eV; (+3/+1) at 3.00 eV; (+1/−1) at 3.20 eV.", "At a charge of −1, it has 3 Ge at 1.95 Å, where O had 3 Ge at 1.87 to 1.92 Å. At a charge of +1, it has 3 O at 1.46 to 1.50 Å and 1 Ge at 1.95 Å, where O had 3 Ge at 1.87 to 1.92 Å (of which 2 Ge are now 2.89 to 3.35 Å away), and lies 1.9 Å off the site. At a charge of +3, it has 4 O at 1.47 to 1.49 Å, where O had 3 Ge at 1.87 to 1.92 Å (of which 3 Ge are now 2.54 to 3.11 Å away), and lies 1.7 Å off the site, and one O atom has moved 2.6 Å towards the defect's site. At a charge of +5, it has 4 O at 1.46 to 1.49 Å, where O had 3 Ge at 1.87 to 1.92 Å (of which 3 Ge are now 2.57 to 3.11 Å away), and lies 1.7 Å off the site, and one O atom has moved 2.2 Å towards the defect's site.", "The defect's own relaxation in HSE06 gained 0.07 eV at +5, 0.04 eV at +4, 0.05 eV at +3, 0.06 eV at +2, 0.11 eV at +1, 0.06 eV at 0, 0.03 eV at −1 and 0.03 eV at −2.", "The following capture's numbers are only for information, and aren't settled, since one of its two states isn't counted as stable. At a charge of +4 the defect can capture an electron from the conduction-band bottom, which frees 2.12 eV. The atoms then move, by 2.6 amu^½ Å in mass-weighted distance, and give 1.21 eV to phonons, so the emission peaks at 0.91 eV. Of that relaxation, 0.29 eV is the correction for the cell's size, mostly for the ions' polarisation beyond it. The motion and its forces are only those within the cell. By the forces that set off that motion, the phonons' mean energy is 53 meV, and so the Huang–Rhys factor is 23. That makes the band 0.60 eV wide at half its height in the cold, and 0.68 eV at 300 K. The two states' parabolas cross 0.17 eV up, which is the classical barrier to capture without light. Any error in HSE06's gap passes into these energies. This capture is at the level (+4/+3), 1.65 eV above the valence-band top and 2.12 eV below the conduction-band bottom. That isn't among the levels above, since the state at a charge of +4 misses being stable by 0.24 eV where it comes nearest. In that state, with one unpaired electron and 42% of the atoms' spin on two Ge, it has 4 O at 1.48 Å, where O had 3 Ge at 1.87 to 1.92 Å (of which 3 Ge are now 2.56 to 3.10 Å away), and lies 1.7 Å off the site, and one O atom has moved 2.4 Å towards the defect's site.", "At a charge of +5 the correction for the cell's size is 3.2 eV. It takes the charge as a point, and hasn't been tested here at so high a charge, so what rests on that state is less sure than usual.", "HSE06 often makes so wide a gap too narrow, by a few tenths of an eV or, in the widest, by over 2 eV, so levels may lie further from one edge or both than is given, and one just inside the true gap may be missed."], "on DD-RSH-CAM": ["Our DFT code then relaxed the perfect cell and nine of the defect's structures in DD-RSH-CAM, on the same lattice. The perfect cell's atoms moved by up to 0.01 Å, which gained 0.12 eV, and the defect's structures were given the same moves beforehand. The valence-band top and the gap of 5.19 eV are DD-RSH-CAM's by our DFT code for the crystal's own cell, whose atoms were relaxed likewise, but on a k-mesh and with its symmetry kept. That widened the gap by 0.04 eV. DD-RSH-CAM's share of exact exchange falls from 100% at short range to 25% at long range, which is the inverse of the crystal's electronic permittivity, and is half way between at 0.3 Å.", "At each structure's end our DFT code searched for a lower electronic state, with the net spin free. The atoms were held in that search, so it can miss a state that is lower only once they have moved. For the states that count it found none more than 0.03 eV lower.", "With r²SCAN, VASP also relaxed the states that are stable or nearly so in a larger supercell, of 234 atoms whose images lie 13.5 Å apart, and corrected them likewise. That changed their energies by +0.05 eV at +5, +0.05 eV at +4, +0.04 eV at +3, −0.05 eV at +2, −0.07 eV at +1, −0.13 eV at 0 and −0.07 eV at −1. DD-RSH-CAM wasn't run in that cell, and its energies at those charges are given the same changes. Any other charge takes the change of the nearest one that was repeated.", "As the Fermi level rises through the gap, the defect's charge goes from +5 to +3, then +1, then −1. (+5/+3) lies 3.07 eV above the valence-band top and 2.13 eV below the conduction-band bottom. It takes more than one electron at once (negative U), and there the charge +4 lies 0.32 eV higher. (+3/+1) lies 4.03 eV above the valence-band top and 1.17 eV below the conduction-band bottom. It takes more than one electron at once, but there the charge +2 lies 0.05 eV higher, so near that a negative U isn't shown. (+1/−1) lies 4.43 eV above the valence-band top and 0.76 eV below the conduction-band bottom. It takes more than one electron at once (negative U), and there the charge 0 lies 0.68 eV higher.", "Counting from the valence-band top, the study from r²SCAN's energies, in HSE06's gap of 3.8 eV, has (+5/+3) at 1.65 eV; (+3/+1) at 3.00 eV; (+1/−1) at 3.20 eV. That puts (+5/+3) 2.10 eV, (+3/+1) 0.75 eV and (+1/−1) 0.55 eV below HSE06's conduction-band bottom.", "At a charge of −1, it has 3 Ge at 1.96 Å, where O had 3 Ge at 1.87 to 1.92 Å. At a charge of +1, it has 3 O at 1.46 to 1.50 Å and 1 Ge at 1.97 Å, where O had 3 Ge at 1.87 to 1.92 Å (of which 2 Ge are now 2.90 to 3.39 Å away), and lies 1.9 Å off the site. At a charge of +3, it has 4 O at 1.46 to 1.49 Å, where O had 3 Ge at 1.87 to 1.92 Å (of which 3 Ge are now 2.53 to 3.10 Å away), and lies 1.7 Å off the site, and one O atom has moved 2.6 Å towards the defect's site. At a charge of +5, it has 4 O at 1.45 to 1.48 Å, where O had 3 Ge at 1.87 to 1.92 Å (of which 3 Ge are now 2.57 to 3.12 Å away), and lies 1.7 Å off the site, and one O atom has moved 2.1 Å towards the defect's site.", "The defect's own relaxation in DD-RSH-CAM gained 0.19 eV at +5, 0.11 eV at +4, 0.13 eV at +3, 0.14 eV at +2, 0.24 eV at +1, 0.21 eV at 0, 0.08 eV at −1 and 0.07 eV at −2.", "The following capture's numbers are only for information, and aren't settled, since one of its two states isn't counted as stable. At a charge of +3 the defect can capture a hole from the valence-band top, which frees 2.74 eV. The atoms then move, by 2.6 amu^½ Å in mass-weighted distance, and give 1.48 eV to phonons, so the emission peaks at 1.26 eV. Of that relaxation, 0.33 eV is the correction for the cell's size, mostly for the ions' polarisation beyond it. The motion and its forces are only those within the cell. By the forces that set off that motion, the phonons' mean energy is 65 meV, and so the Huang–Rhys factor is 23. That makes the band 0.73 eV wide at half its height in the cold, and 0.79 eV at 300 K. The two states' parabolas cross 0.27 eV up, which is the classical barrier to capture without light. Any error in DD-RSH-CAM's gap passes into these energies. This capture is at the level (+4/+3), 2.74 eV above the valence-band top and 2.45 eV below the conduction-band bottom. That isn't among the levels above, since the state at a charge of +4 misses being stable by 0.32 eV where it comes nearest. In that state, with one unpaired electron and 43% of the atoms' spin on two Ge, it has 4 O at 1.47 Å, where O had 3 Ge at 1.87 to 1.92 Å (of which 3 Ge are now 2.56 to 3.10 Å away), and lies 1.7 Å off the site, and one O atom has moved 2.4 Å towards the defect's site.", "At a charge of +5 the correction for the cell's size is 3.2 eV. It takes the charge as a point, and hasn't been tested here at so high a charge, so what rests on that state is less sure than usual.", "In our tests on oxides of Zn, Cd or main-group metals, DD-RSH-CAM's gap was usually wider than the measured one, in nine of them by 0.7 eV on average. So this gap may be too wide, and levels may lie nearer one edge or both than is given."]}, "run_times": ["HSE06 single point, with a search for lower states, in our DFT code, 2 runs (96 atoms): 208 to 311 s each on 8 vCPUs (AMD EPYC, Intel Xeon).", "HSE06 relaxation, with a search for lower states, in our DFT code, 10 runs (96 atoms): 208 to 3,157 s each on 8 vCPUs (AMD EPYC, Intel Xeon).", "HSE06 band edges of the host in our DFT code (6 atoms): 5 s on 16 vCPUs (AMD EPYC).", "HSE06 relaxation of the host's own cell in our DFT code (6 atoms): 18 s on 8 vCPUs (AMD EPYC).", "HSE06 band edges of the host in our DFT code (6 atoms): 11 s on 8 vCPUs (AMD EPYC).", "DD-RSH-CAM single point, with a search for lower states, in our DFT code, 2 runs (96 atoms): 430 to 839 s each on 8 vCPUs (AMD EPYC, Intel Xeon).", "DD-RSH-CAM relaxation, with a search for lower states, in our DFT code, 10 runs (96 atoms): 293 to 4,096 s each on 8 vCPUs (AMD EPYC, Intel Xeon).", "DD-RSH-CAM band edges of the host in our DFT code (6 atoms): 8 s on 16 vCPUs (AMD EPYC).", "DD-RSH-CAM relaxation of the host's own cell in our DFT code (6 atoms): 23 s on 8 vCPUs (AMD EPYC).", "DD-RSH-CAM band edges of the host in our DFT code (6 atoms): 26 s on 8 vCPUs (AMD EPYC).", "HSE06 single point of a reference in our DFT code, 2 runs (2 to 12 atoms): 10 to 20 s each on 8 vCPUs (AMD EPYC).", "r²SCAN single point, with a search for lower states, in our DFT code, 5 runs (96 atoms): 49 to 166 s each on 8 vCPUs (AMD EPYC, Intel Xeon).", "r²SCAN single point of a reference in our DFT code, 2 runs (2 to 12 atoms): 4 to 9 s each on 8 vCPUs (AMD EPYC).", "G₀W₀ of the host in our DFT code (6 atoms): 15 s on 16 vCPUs (Intel Xeon).", "G₀W₀ of a doped supercell in our DFT code, 3 runs (96 atoms): 76 to 85 s each on 16 vCPUs (Intel Xeon)."]}